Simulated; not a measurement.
{"formula": "CaCuGe2", "space_group": "Cmcm", "property": "Bader charges", "method": {"name": "r²SCAN, with Bader's analysis of the density", "program": "our DFT code", "known_error": "In our tests on over 100 crystals, our DFT code's and VASP's mean charges of an element differed by 0.01 e in the median, and by about 0.3 e at most, in perchlorates, where our DFT code's match a calculation with all the electrons."}, "notes": ["Sites are numbered by element in the order of the structure's list, and are given only where an element's atoms differ by 0.05 e or more.", "A Bader charge is not an oxidation state: in a salt it's usually smaller, and in an alloy it also counts how the atoms share the space.", "Our own script averages the atoms' charges, and gives any maximum of the density on a bond between two like atoms of a non-metal or metalloid to those atoms.", "Electrons between the atoms, as in an electride, count as an atom's unless the density has a maximum there."], "structure": {"cell": {"a": 4.239, "b": 17.847, "c": 4.03}, "sites": [["Ca", "4c", 0, 0.106, 0.25], ["Cu", "4c", 0, 0.328, 0.25], ["Ge", "4c", 0, 0.4603, 0.25], ["Ge", "4c", 0, 0.7514, 0.25]], "relaxed_in": "r²SCAN", "starting_structure": "a calculated one from the Alexandria database"}, "values": {"mean_charges_e": {"Ca": 1.41, "Cu": -0.32, "Ge": -0.54}, "charges_of_unlike_sites_e": {"Ge1": -0.76, "Ge2": -0.33}, "mean_basin_volumes_Å3": {"Ca": 13.9, "Cu": 16.0, "Ge": 23.1}}, "ground_state": {"method": "r²SCAN", "program": "our DFT code", "energy_above_hull_meV_per_atom": 21, "magnetic_order": "none"}, "run_times": {"this_property": ["Our DFT code, r²SCAN single point with Bader charges (8 atoms, 540 k-points): 28 s on 4 vCPUs (AMD EPYC)."]}}